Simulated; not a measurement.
{"formula": "CaAgGa", "space_group": "C2/m", "property": "plasma frequency and Fermi velocity", "method": {"name": "r²SCAN", "program": "The DFT code and BoltzTraP2 26.3.1", "known_error": "In our tests on 28 metals, its plasma frequencies missed the measured ones by 13% in the median and were mostly too high, most of all in the magnets Fe and FeSn, at 1.7 and 2.6 times the measured."}, "notes": ["BoltzTraP2 interpolated the bands from 440 irreducible k-points. The sums over the Fermi surface are at 300 K, without spin–orbit coupling. The plasma frequency is Drude's, unscreened. All electrons are taken to have one mean free path λ, which isn't calculated. Correlations that make electrons heavier are left out."], "caution": "The crystal's structure or ground state is in some doubt; see the notes after the results.", "structure": {"cell": {"a": 10.449, "b": 4.667, "c": 7.442, "beta": 133.27}, "sites": [["Ca", "4i", 0.0481, 0, 0.3031], ["Ag", "4i", 0.3255, 0, 0.2583], ["Ga", "4i", 0.3402, 0, 0.8892]], "relaxed_in": "r²SCAN", "starting_structure": "a calculated one from the Open Quantum Materials Database"}, "values": {"plasma_frequency_eV": 3.98, "rms_fermi_velocity_1e5_m_per_s": 5.91, "resistivity_times_mean_free_path_1e-16_ohm_m2": 21.2, "lowest_plasma_frequency_eV": 3.02, "highest_plasma_frequency_eV": 4.43, "resistivity_times_mean_free_path_along_best_axis_1e-16_ohm_m2": 17.6, "resistivity_times_mean_free_path_along_worst_axis_1e-16_ohm_m2": 29.3}, "ground_state": {"method": "r²SCAN", "program": "dft", "energy_above_hull_meV_per_atom": 24, "magnetic_order": "none"}, "notes_on_the_results": {"notes": ["The plasma frequency is 4.43 eV at 13° from the normal to the bc plane, 4.33 along b and 3.02 at 13° from c, with a root mean square of 3.98. On their own k-mesh, these sums have 0.38 states per eV and atom at the Fermi level.", "The resistivity times λ is 17.6 × 10⁻¹⁶ Ω m² at 13° from the normal to the bc plane, 19.8 along b and 29.3 at 13° from c, with a harmonic mean of 21.2.", "The remaining notes are on the crystal's structure and ground state.", "The crystal lies 24 meV per atom above another structure of this formula, one built by analogy with a form of CeAgGa, in space group Imm2."]}, "run_times": {"this_property": ["r²SCAN single point with band energies (6 atoms, 360 k-points, bands at 163 k-points): 24 s on 4 vCPUs (AMD EPYC).", "r²SCAN single point with band energies, 2 runs (6 atoms, 360 k-points): 8 s (bands at 320 k-points) and 12 s (bands at 440 k-points) on 16 vCPUs (AMD EPYC).", "BoltzTraP2, band interpolation and Boltzmann transport, 2 runs (6 atoms, 4 bands): 11 s (440 irreducible k-points) and 12 s (163 irreducible k-points) on 4 vCPUs (AMD EPYC).", "Together these used 8.5 vCPU-minutes."]}}